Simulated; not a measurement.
{"reaction": "[Ce(H₂O)₈]³⁺ + C₆H₆NO₆³⁻ ⇌ [Ce(C₆H₆NO₆)(H₂O)₅] + 3 H₂O", "what": "Binding of C₆H₆NO₆³⁻, to give Ce(III) with 1 × nitrilotriacetate, at a net charge of 0", "ligand": {"name": "nitrilotriacetate", "as_a_neutral_molecule": "C₆H₉NO₆", "SMILES_without_its_movable_protons,_and_with_its_donors_numbered": "[N:1](CC([O-:4])=[O:5])(CC([O-:6])=[O:7])CC([O-:2])=[O:3]"}, "about": "An equilibrium in water at 25 °C and infinite dilution, of the sort that decides what wet etches, cleans and polishes dissolve and keep in solution. A complex here has one central atom, and is given in its lowest form found, with whatever number of bound waters that has. Ions and ligands are crossed to fill series, so many of these species would really precipitate, polymerise or react further, or form too slowly to be seen, and none of that is considered.", "series": ["Binding of C₆H₆NO₆³⁻, to give M(III) with 1 × nitrilotriacetate, at a net charge of 0", "Binding of L, with a charge of −3, to give Ce(III) with 1 × L, at a net charge of 0", "Binding of C₆H₆NO₆³⁻, to give Ce(III) with n × nitrilotriacetate, at a net charge of +3 − 3n"], "method": {"solvent": "There are two models of the water, both inside a continuum. The fuller one gives each solute 12 explicit outer waters, beyond any that are bound to its centre. The other has no outer waters. The continuum has no hydrogen bonds, and hydrates small or highly charged ions too weakly, so without outer waters a reaction that neutralises charge is often too favourable by many powers of ten.", "structures": "The learned potential OrbMol-v2, with a cheap continuum and corrections from DFT, searched the number of bound waters, the donors, the protons' places, the shape and the conformation. The lowest forms were then relaxed in B3LYP-D4 by PySCF, in C-PCM water with SMD's radii, with def2-SVP on H to F, def2-TZVP on heavier atoms (less the main groups' f functions), and diffuse functions on N, chalcogens and halogens. They were ranked by their free energy in ωB97M-V, the main method, less 8 kJ/mol for each bound water, which is our estimate of its gain from outer waters. The lowest was given outer waters, as were any close second and any likely form with one or two more bound waters, which may last only among outer ones. The lowest of those was then taken, by that method and the potential's vibrations, or by DFT's own where those were in doubt. It's used in every method. The model with no outer waters uses the form from which that cluster was begun, which needn't be its own lowest. Except under its clusters, a species is described below as it is with no outer waters.", "outer_waters": "The learned potential searched about 250 arrangements of the outer waters on that form, and B3LYP-D4 relaxed the whole of the likeliest cluster in which the solute keeps its protons and ligands. Its vibrations are from one-sided differences of DFT's forces, less the potential's estimate of their anharmonic error. A solute X has the chemical potential of X(H₂O)₁₂, less that of (H₂O)₁₂ at a twelfth of the liquid's concentration. One minimum so stands for the liquid's many arrangements. Bound waters may come off as it relaxes, which leaves more than 12 outer ones, and those further ones are subtracted at water's own chemical potential. The solute's conformation isn't searched again among the waters, so it may keep an inner hydrogen bond that they would really open. A free ligand, or an ion with only water's ligands, usually has the mean of two or three independent searches. Any CCSD(T) value with outer waters is ωB97M-V's, plus what CCSD(T) changes in the reaction without them, in which each proton is for this counted as H₃O⁺ less H₂O. There is none if a species has another form among the waters.", "free_energies": "All methods share the terms for nuclear motion: a rigid rotor with B3LYP-D4's unscaled harmonic vibrations, from differences of its forces, with Grimme's free-rotor entropy for modes under about 100 cm⁻¹. Small imaginary wavenumbers, which waters' nearly free turns often give, count as real. The terms include the spin's multiplicity and the symmetry number, which for a complex and its clusters is that of its donors on the nearest ideal polyhedron, halved if it's chiral and its ligand isn't. A linear complex has the whole molecule's, if that is larger. Other forms, conformers and orbital degeneracy aren't counted. Solutes are at 1 mol/L, and water is the pure liquid.", "stand_ins": "So it searched again, with a closed-shell element standing in for the centre, for the forms and outer waters of [Ce(H₂O)₈]³⁺, and for the forms and outer waters of [Ce(C₆H₆NO₆)(H₂O)₅]. DFT relaxed both results with the real element, and the second was taken if it was clearly lower or a new form.", "energies": "Final energies are single points by PySCF, in the def2-TZVPD basis with density fitting, in SMD's continuum of water at 25 °C, with SMD18's radii for Br and I and at least 2 Å for each metal. Elements past Kr have def2's scalar-relativistic core potentials, and there is no other relativity, no spin–orbit coupling and no counterpoise correction. The second continuum is C-PCM, with 1.2 times the van der Waals radii (1.32 Å for H, and at least 2.4 Å for metals) and no surface tensions. The values in a vacuum are on the same structures. There most ions with two or more negative charges don't bind their last electrons, which only the basis holds in. Ce has def2-TZVP, with no diffuse functions. Open shells are unrestricted. Several fillings of the centre's open shell were tried where its levels lie close. ", "water": "With outer waters, a water molecule's chemical potential is the step from (H₂O)₁₂ to (H₂O)₁₃, by the means of about 16 searches of each. Without them, it's that of one molecule in the continuum, at 55.34 mol/L.", "properties": "Charges, spins and Wiberg's bond orders are of ωB97M-V's orbitals in SMD, in intrinsic atomic orbitals that are built on the free atoms' Hartree–Fock orbitals. The frontier levels are that calculation's too, where the lowest empty one is often a diffuse state, and the dipole is about the centre of mass.", "tests": "Of 464 species that were searched again with twice the starts, 13 came out over 14 kJ/mol lower with outer waters, which is 2.5 powers of ten in a constant, and 13 as much higher. The largest fall was 25 kJ/mol. Of 925 searches of outer waters on ions that had several, 1 ended over 25 kJ/mol above their middle one, or the lower of two. Such a stray is left out, but wouldn't be noticed in a complex with a ligand, which nearly always has only one. In 189 reactions with no outer waters, ωB97M-V/def2-QZVPPD was 2.9 kJ/mol from the main method on average (4.2% of their free energies' mean size). In 189 reactions with no outer waters, ωB97M-V by Psi4 was 0.9 kJ/mol from the main method on average (1.3% of their free energies' mean size).", "runs": "The runs below include those on rival forms, whose warnings needn't apply to the forms that are used."}, "results": [{"model": "with 12 outer waters", "equation": "[Ce(H₂O)₈]³⁺ + C₆H₆NO₆³⁻ ⇌ [Ce(C₆H₆NO₆)(H₂O)₅] + 3 H₂O", "known_error": "Against 553 binding constants that were measured, or follow from measured constants, ωB97M-V's values with 12 outer waters were 2.5 powers of ten off on average (50% of their mean size), with a mean error of +1.8. The other methods' average misses were: PBE0-D3(BJ) 3.3, r²SCAN-D4 2.9, CCSD(T) 2.5 (on 131). Between like-charged cases that differ only in the ion or the ligand, the 2741 changes were off by 67% of their measured mean size, and 92% of the 1754 of a power of ten or more had the right sign. Within one oxidation state, the 2708 changes were off by 67% of their measured mean size, and 92% of the 1736 of a power of ten or more had the right sign. The check of ωB97M-V, whose marks were 2 powers of ten, 50% and 85%, was missed. For the 80 with a ligand that we class, like this one, as binding by three or more donors, the mean error was +6.2, with a standard deviation of 4.0. For the 7 with this case's charges, the mean error was +5.8, with a standard deviation of 2.9. For the 12 with this ion, the mean error was +1.8, with a standard deviation of 2.0. For the 9 with this ligand, the mean error was +6.3, with a standard deviation of 2.3.", "scatter": "Independent searches of one solute's outer waters scatter by about 6 kJ/mol, which here is a standard deviation of about 1.4 in the value.", "log₁₀ K of binding": {"ωB97M-V": 15.7, "PBE0-D3(BJ)": 16.1, "r²SCAN-D4": 17.1}, "agreement": "The 3 methods agree in sign, and span 1.4, or 9% of ωB97M-V's value. They share the structures and the model of the water, whose errors aren't in that spread."}, {"model": "with no outer waters", "equation": "[Ce(H₂O)₈]³⁺ + C₆H₆NO₆³⁻ ⇌ [Ce(C₆H₆NO₆)(H₂O)₅] + 3 H₂O", "known_error": "Against 553 binding constants that were measured, or follow from measured constants, ωB97M-V's values with no outer waters were 9.3 powers of ten off on average (185% of their mean size), with a mean error of +9.3. The other methods' average misses were: PBE0-D3(BJ) 10.0, r²SCAN-D4 10.1, LC-ωPBE-D3(BJ) 10.4, CCSD(T) 9.1 (on 188). Between like-charged cases that differ only in the ion or the ligand, the 2741 changes were off by 121% of their measured mean size, and 93% of the 1754 of a power of ten or more had the right sign. Within one oxidation state, the 2708 changes were off by 120% of their measured mean size, and 93% of the 1736 of a power of ten or more had the right sign. The check of ωB97M-V, whose marks were 2 powers of ten, 50% and 85%, was missed. For the 80 with a ligand that we class, like this one, as binding by three or more donors, the mean error was +16.8, with a standard deviation of 9.9. For the 7 with this case's charges, the mean error was +27.5, with a standard deviation of 6.1. For the 12 with this ion, the mean error was +8.8, with a standard deviation of 4.4. For the 9 with this ligand, the mean error was +24.1, with a standard deviation of 7.1.", "log₁₀ K of binding": {"ωB97M-V": 29.3, "PBE0-D3(BJ)": 29.1, "r²SCAN-D4": 29.5, "LC-ωPBE-D3(BJ)": 29.9}, "agreement": "The 4 methods agree in sign, and span 0.8, or 3% of ωB97M-V's value. They share the structures and the model of the water, whose errors aren't in that spread.", "in_another_continuum": {"ωB97M-V in C-PCM": 47.0}}], "free_energy's_parts_kJ_per_mol": {"ωB97M-V energy in a vacuum": -3179.4, "ωB97M-V SMD solvation": 3033.2, "B3LYP-D4 nuclear motion, with spin and symmetry": -21.2, "total with no outer waters": -167.4, "ωB97M-V change to the model with outer waters": 77.8, "total with 12 outer waters": -89.6}, "species": [{"species": "[Ce(H₂O)₈]³⁺", "spin": "doublet", "spins_tried": ["doublet"], "ωB97M-V_⟨S²⟩": 0.75, "coordination_number": 8, "shape": "square antiprismatic", "bonds_to_the_centre": [{"donor": "H₂O", "B3LYP-D4_lengths_Å": [2.553, 2.557, 2.558, 2.562, 2.57, 2.571, 2.587, 2.587], "ωB97M-V_bond_orders": [0.32, 0.32, 0.32, 0.32, 0.31, 0.31, 0.3, 0.3]}], "ωB97M-V_charges_e": {"Ce": 1.59, "H₂O, on average": 0.18}, "ωB97M-V_spin_on_the_centre": 1.0, "most_positive_proton": {"on": "O", "ωB97M-V_charge_e": 0.432, "B3LYP-D4_bond_length_Å": 0.971}, "ωB97M-V_levels_eV": {"highest filled": -9.406, "lowest empty": 0.148}, "ωB97M-V_dipole_D": 0.64, "ωB97M-V_SMD_solvation_energy_kJ_per_mol": -1853.2, "B3LYP-D4_zero_point_energy_kJ_per_mol": 493.0, "symmetry_number": 8, "searched": {"relaxations by the learned potential": 528, "constitutions ranked by DFT": 22, "forms that DFT began to relax": 13}, "other_forms": [{"form": "[Ce(H₂O)₉]³⁺", "spin": "doublet", "shape": "tricapped trigonal prismatic", "donors": {"H₂O": 9}, "free_energy_above_it_with_no_outer_waters_kJ_per_mol": {"ωB97M-V": -2.5, "PBE0-D3(BJ)": 3.0, "r²SCAN-D4": -5.6, "LC-ωPBE-D3(BJ)": 4.5}}, {"form": "[Ce(H₂O)₇]³⁺", "spin": "doublet", "shape": "capped octahedral", "donors": {"H₂O": 7}, "free_energy_above_it_with_no_outer_waters_kJ_per_mol": {"ωB97M-V": 10.2, "PBE0-D3(BJ)": 6.1, "r²SCAN-D4": 14.4, "LC-ωPBE-D3(BJ)": 4.2}}], "forms_compared_with_outer_waters": {"about": "Each is from its own search, and as DFT left it. ", "forms": [{"form": "[Ce(H₂O)₈]³⁺", "spin": "doublet", "shape": "square antiprismatic", "donors": {"H₂O": 8}}, {"form": "[Ce(H₂O)₉]³⁺", "spin": "doublet", "shape": "capped square antiprismatic", "donors": {"H₂O": 9}}]}, "its_clusters_with_outer_waters": [{"hydrogen_bonds_given_to_the_outer_waters": 15, "hydrogen_bonds_taken_from_them": 6, "ωB97M-V_charge_on_them_e": 0.63, "B3LYP-D4_bonds_to_the_centre_Å": {"H₂O": [2.527, 2.54, 2.597, 2.598, 2.6, 2.601, 2.615, 2.618]}, "ωB97M-V_chemical_potential_less_that_with_no_outer_waters_kJ_per_mol": -4.1}, {"hydrogen_bonds_given_to_the_outer_waters": 15, "hydrogen_bonds_taken_from_them": 2, "ωB97M-V_charge_on_them_e": 0.85, "B3LYP-D4_bonds_to_the_centre_Å": {"H₂O": [2.527, 2.531, 2.538, 2.554, 2.568, 2.568, 2.625, 2.665]}, "ωB97M-V_chemical_potential_less_that_with_no_outer_waters_kJ_per_mol": -20.2}]}, {"species": "C₆H₆NO₆³⁻", "spin": "singlet", "ωB97M-V_most_negative_donor's_charge_e": -0.8, "ωB97M-V_levels_eV": {"highest filled": -8.394, "lowest empty": 1.098}, "ωB97M-V_dipole_D": 8.41, "ωB97M-V_SMD_solvation_energy_kJ_per_mol": -1629.6, "B3LYP-D4_zero_point_energy_kJ_per_mol": 333.8, "symmetry_number": 3, "searched": {"relaxations by the learned potential": 264, "constitutions ranked by DFT": 1, "forms that DFT began to relax": 5}, "its_clusters_with_outer_waters": [{"hydrogen_bonds_given_to_the_outer_waters": 0, "hydrogen_bonds_taken_from_them": 13, "ωB97M-V_charge_on_them_e": -0.99, "ωB97M-V_chemical_potential_less_that_with_no_outer_waters_kJ_per_mol": -47.3}, {"hydrogen_bonds_given_to_the_outer_waters": 0, "hydrogen_bonds_taken_from_them": 12, "ωB97M-V_charge_on_them_e": -0.97, "ωB97M-V_chemical_potential_less_that_with_no_outer_waters_kJ_per_mol": -48.7}, {"hydrogen_bonds_given_to_the_outer_waters": 0, "hydrogen_bonds_taken_from_them": 12, "ωB97M-V_charge_on_them_e": -0.95, "ωB97M-V_chemical_potential_less_that_with_no_outer_waters_kJ_per_mol": -50.7}]}, {"species": "[Ce(C₆H₆NO₆)(H₂O)₅]", "spin": "doublet", "spins_tried": ["doublet"], "ωB97M-V_⟨S²⟩": 0.75, "coordination_number": 9, "shape": "distorted capped square antiprismatic", "bonds_to_the_centre": [{"donor": "carboxyl O of C₆H₆NO₆", "B3LYP-D4_lengths_Å": [2.452, 2.453, 2.477], "ωB97M-V_bond_orders": [0.42, 0.42, 0.4]}, {"donor": "amine N of C₆H₆NO₆", "B3LYP-D4_lengths_Å": [2.762], "ωB97M-V_bond_orders": [0.25]}, {"donor": "H₂O", "B3LYP-D4_lengths_Å": [2.632, 2.637, 2.667, 2.684, 2.708], "ωB97M-V_bond_orders": [0.27, 0.26, 0.25, 0.24, 0.23]}], "ωB97M-V_charges_e": {"Ce": 1.37, "C₆H₆NO₆": -2.06, "H₂O, on average": 0.14}, "ωB97M-V_spin_on_the_centre": 1.01, "most_positive_proton": {"on": "O", "ωB97M-V_charge_e": 0.425, "B3LYP-D4_bond_length_Å": 0.97}, "ωB97M-V_levels_eV": {"highest filled": -8.522, "lowest empty": 0.418}, "ωB97M-V_dipole_D": 21.82, "ωB97M-V_SMD_solvation_energy_kJ_per_mol": -357.2, "B3LYP-D4_zero_point_energy_kJ_per_mol": 651.3, "symmetry_number": 0.5, "searched": {"relaxations by the learned potential": 532, "constitutions ranked by DFT": 44, "forms that DFT began to relax": 21}, "other_forms": [{"form": "[Ce(C₆H₆NO₆)(H₂O)₄]", "spin": "doublet", "shape": "dodecahedral", "donors": {"amine N of C₆H₆NO₆": 1, "carboxyl O of C₆H₆NO₆": 3, "H₂O": 4}, "free_energy_above_it_with_no_outer_waters_kJ_per_mol": {"ωB97M-V": 0.5, "PBE0-D3(BJ)": -6.7, "r²SCAN-D4": 1.4, "LC-ωPBE-D3(BJ)": -6.4}}, {"form": "[Ce(C₆H₆NO₆)(H₂O)₂]", "spin": "doublet", "shape": "trigonal prismatic", "donors": {"amine N of C₆H₆NO₆": 1, "carboxyl O of C₆H₆NO₆": 3, "H₂O": 2}, "free_energy_above_it_with_no_outer_waters_kJ_per_mol": {"ωB97M-V": 10.3, "PBE0-D3(BJ)": -6.4, "r²SCAN-D4": 10.9, "LC-ωPBE-D3(BJ)": -7.8}}], "B3LYP-D4_harmonic_wavenumbers_cm⁻¹": "27i 31 41 44 52 57 62 67 72 74 78 86 96 104 110 120 127 129 140 147 158 161 172 184 192 197 211 218 226 240 247 250 262 281 302 316 350 360 360 368 373 379 382 431 460 480 526 532 584 636 637 723 735 738 925 933 937 964 994 1004 1028 1144 1150 1270 1276 1290 1352 1354 1357 1405 1407 1413 1438 1440 1454 1562 1568 1570 1570 1578 1605 1608 1614 3025 3033 3042 3096 3099 3101 3731 3756 3758 3760 3761 3830 3834 3836 3840 3841", "B3LYP-D4_atoms_Å": "Ce 0.000 0.000 0.000; N -1.648 -0.249 2.202; C -2.991 -0.516 1.673; C -3.323 0.366 0.465; O -2.332 0.809 -0.209; O -4.520 0.567 0.182; C -1.125 -1.392 2.956; C -0.700 -2.550 2.047; O -0.451 -2.264 0.827; O -0.587 -3.686 2.547; C -1.627 0.987 2.997; C -0.330 1.789 2.867; O 0.311 1.673 1.768; O -0.004 2.551 3.798; H -3.770 -0.405 2.447; H -3.041 -1.554 1.311; H -1.846 -1.759 3.709; H -0.221 -1.077 3.500; H -2.416 1.664 2.632; H -1.845 0.793 4.060; O -0.075 1.515 -2.150; O 2.241 1.501 -0.247; O 1.977 -0.835 1.584; O -1.242 -1.293 -1.997; O 1.704 -1.358 -1.486; H 2.318 2.037 -1.051; H 1.483 -1.384 -2.430; H -2.160 -0.980 -1.971; H -0.954 1.539 -2.562; H 2.786 -0.319 1.441; H 2.064 2.135 0.469; H -1.299 -2.241 -1.799; H 2.231 -1.755 1.415; H 0.152 2.445 -1.991; H 2.609 -1.011 -1.448", "its_clusters_with_outer_waters": [{"hydrogen_bonds_given_to_the_outer_waters": 7, "hydrogen_bonds_taken_from_them": 8, "ωB97M-V_charge_on_them_e": -0.03, "B3LYP-D4_bonds_to_the_centre_Å": {"carboxyl O of C₆H₆NO₆": [2.452, 2.502, 2.515], "amine N of C₆H₆NO₆": [2.787], "H₂O": [2.607, 2.607, 2.61, 2.699, 2.716]}, "ωB97M-V_chemical_potential_less_that_with_no_outer_waters_kJ_per_mol": -10.4}], "the_first_cluster's_B3LYP-D4_atoms_Å": "Ce 0.000 0.000 0.000; N -1.816 -0.435 2.069; C -3.056 -0.853 1.405; C -3.340 -0.028 0.154; O -2.395 0.717 -0.269; O -4.445 -0.154 -0.417; C -1.241 -1.512 2.879; C -0.646 -2.625 2.019; O -0.374 -2.339 0.807; O -0.429 -3.739 2.541; C -2.012 0.794 2.851; C -0.868 1.804 2.754; O -0.121 1.748 1.715; O -0.762 2.666 3.646; H -3.929 -0.810 2.082; H -2.967 -1.897 1.072; H -1.975 -1.944 3.583; H -0.415 -1.105 3.482; H -2.892 1.332 2.467; H -2.220 0.574 3.911; O 0.007 1.585 -2.070; O 2.245 1.495 -0.109; O 1.858 -0.604 1.731; O -1.063 -1.303 -1.992; O 1.947 -1.207 -1.460; H 2.517 1.592 -1.048; H 1.736 -1.133 -2.419; H -1.926 -0.957 -2.331; H -0.721 1.677 -2.727; H 2.559 0.020 1.483; H 2.014 2.391 0.182; H -1.212 -2.277 -1.893; H 2.284 -1.499 1.748; H 0.861 1.609 -2.552; H 2.820 -0.804 -1.346; O 1.534 -3.792 -0.481; H 1.818 -3.000 -0.985; H 0.739 -3.440 -0.012; O -2.262 2.014 -3.559; H -2.292 2.548 -4.366; H -2.572 2.603 -2.821; O 2.958 -3.099 1.770; H 3.911 -3.098 1.598; H 2.544 -3.463 0.948; O -0.250 3.753 -0.298; H -0.217 3.215 0.521; H -0.065 3.085 -0.994; O -1.752 -3.927 -2.023; H -1.021 -4.507 -2.283; H -2.236 -3.722 -2.863; O -0.788 -4.140 5.227; H -0.660 -3.991 4.258; H -0.225 -4.899 5.437; O -2.916 3.217 -1.211; H -2.082 3.622 -0.890; H -2.846 2.297 -0.858; O 0.750 -1.091 -3.963; H 0.785 -0.174 -4.278; H 0.010 -1.107 -3.298; O -3.012 -2.956 -4.265; H -3.215 -2.068 -3.901; H -2.222 -2.820 -4.840; O -3.466 -0.426 -3.051; H -3.133 0.457 -3.332; H -3.947 -0.267 -2.207; O 2.647 1.658 -2.873; H 3.048 0.890 -3.311; H 3.056 2.434 -3.287; O -0.678 -2.674 -5.752; H -0.776 -2.206 -6.595; H -0.113 -2.087 -5.196"}], "run_times": ["a search by a learned potential (OrbMol-v2, with a cheap continuum), with single points by B3LYP-D4 in C-PCM water in PySCF, 2 runs (3 to 31 atoms): 18 to 640 s each on 8 vCPUs (AMD EPYC).", "relaxation of the likeliest forms by B3LYP-D4 in C-PCM water, in PySCF, 3 runs (28 to 31 atoms): 551 to 1,688 s each on 16 vCPUs (Intel Xeon).", "a search by a learned potential (OrbMol-v2, with a cheap continuum), with single points and forces by B3LYP-D4 in C-PCM water in PySCF (31 atoms): 680 s on 8 vCPUs (AMD EPYC).", "a search by a learned potential (OrbMol-v2, with a cheap continuum and a closed-shell stand-in for the centre), with single points by B3LYP-D4 in C-PCM water in PySCF (28 atoms): 506 s on 8 vCPUs (AMD EPYC).", "a search by a learned potential (OrbMol-v2, with a cheap continuum and a closed-shell stand-in for the centre), with single points and forces by B3LYP-D4 in C-PCM water in PySCF (28 atoms): 740 s on 8 vCPUs (AMD EPYC).", "relaxation of the likeliest forms by B3LYP-D4 in C-PCM water, in PySCF, 2 runs (19 atoms): 372 to 450 s each on 8 vCPUs (AMD EPYC).", "relaxation of the likeliest forms by B3LYP-D4 in C-PCM water, in PySCF (3 atoms): 17 s on 4 vCPUs (AMD EPYC).", "vibrations by B3LYP-D4 in C-PCM water, in PySCF (3 atoms): 5 s on 4 vCPUs (AMD EPYC).", "def2-TZVPD single points in PySCF, in four functionals in SMD water, and in ωB97M-V also in C-PCM and a vacuum, 8 runs (3 to 25 atoms): 11 to 1,155 s each on 4 vCPUs (AMD EPYC, Intel Xeon).", "def2-TZVPD single points in PySCF, in four functionals in SMD water, and in ωB97M-V also in C-PCM and a vacuum, 7 runs (26 to 29 atoms): 748 to 2,970 s each on 8 vCPUs (AMD EPYC, Intel Xeon).", "vibrations by B3LYP-D4 in C-PCM water, in PySCF, 7 runs (26 to 35 atoms): 1,016 to 2,570 s each on 32 vCPUs (AMD EPYC, Intel Xeon).", "vibrations by B3LYP-D4 in C-PCM water, in PySCF, 3 runs (19 to 25 atoms): 384 to 1,107 s each on 16 vCPUs (AMD EPYC).", "a search of outer waters by a learned potential (OrbMol-v2, with a cheap continuum), 8 runs (55 to 71 atoms): 767 to 2,653 s each on 32 vCPUs (AMD EPYC, Intel Xeon).", "relaxation with outer waters by B3LYP-D4 in C-PCM water, in PySCF, 10 runs (61 to 71 atoms): 1,302 to 3,152 s each on 32 vCPUs (AMD EPYC, Intel Xeon).", "a search of outer waters by a learned potential (OrbMol-v2, with a cheap continuum), with a closed-shell stand-in for the centre, 5 runs (61 to 71 atoms): 1,698 to 2,475 s each on 32 vCPUs (AMD EPYC).", "def2-TZVPD single points in PySCF, in three functionals in SMD water, 7 runs (55 to 64 atoms): 986 to 1,954 s each on 32 vCPUs (AMD EPYC, Intel Xeon).", "vibrations with outer waters by B3LYP-D4 in C-PCM water, in PySCF, 26 runs (55 to 71 atoms): 2,296 to 7,798 s each on 32 vCPUs (AMD EPYC, Intel Xeon).", "a search by a learned potential (OrbMol-v2, with a cheap continuum), with single points by B3LYP-D4 in C-PCM water in PySCF, 2 runs (19 to 41 atoms): 186 to 2,487 s each on 16 vCPUs (AMD EPYC).", "relaxation with outer waters by B3LYP-D4 in C-PCM water, in PySCF, 3 runs (55 atoms): 956 to 1,030 s each on 16 vCPUs (AMD EPYC, Intel Xeon).", "relaxation of the likeliest forms by B3LYP-D4 in C-PCM water, in PySCF, 3 runs (35 to 41 atoms): 2,910 to 7,059 s each on 32 vCPUs (AMD EPYC, Intel Xeon).", "a search by a learned potential (OrbMol-v2, with a cheap continuum), with single points and forces by B3LYP-D4 in C-PCM water in PySCF (44 atoms): 3,619 s on 16 vCPUs (Intel Xeon).", "a search by a learned potential (OrbMol-v2, with a cheap continuum and a closed-shell stand-in for the centre), with single points and forces by B3LYP-D4 in C-PCM water in PySCF (44 atoms): 4,827 s on 16 vCPUs (AMD EPYC).", "def2-TZVPD single points in PySCF, in four functionals in SMD water, and in ωB97M-V also in C-PCM and a vacuum, 4 runs (32 to 35 atoms): 1,416 to 1,691 s each on 16 vCPUs (AMD EPYC).", "def2-TZVPD single points in PySCF, in three functionals in SMD water (71 atoms): 1,876 s on 60 vCPUs (Intel Xeon)."]}